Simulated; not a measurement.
{"formula": "BaGa2As2", "space_group": "P2_1/c", "property": "band gap under pressure", "method": {"name": "r²SCAN+rVV10, from cells of slightly less and more volume with the shape and atoms relaxed, at 0 K", "program": "dft", "known_error": "In our tests of r²SCAN on nine mostly stiff crystals without moments, the gap's dE/d ln V was on average 1.0 eV from the measured one and its dE/dP 7 meV per GPa, though a soft crystal's error per GPa can be many times that."}, "notes": ["The remaining notes are on the crystal's structure and ground state.", "The gap in r²SCAN+rVV10 is typically 20 to 30% too narrow, by our tests."], "caution": "The crystal's structure or ground state is in some doubt; see the notes after the results.", "structure": {"cell": {"a": 7.475, "b": 9.888, "c": 7.627, "beta": 115.39}, "sites": [["Ba", "4e", 0.0867, 0.1009, 0.2808], ["Ga", "4e", 0.4378, 0.0137, 0.7593], ["Ga", "4e", 0.4446, 0.7101, 0.8691], ["As", "4e", 0.2351, 0.6805, 0.0488], ["As", "4e", 0.2881, 0.1106, 0.9695]], "relaxed_in": "r²SCAN+rVV10", "starting_structure": "a measured one from the Crystallography Open Database"}, "values": {"gap_slope_with_pressure_meV_per_GPa": 27.4, "gap_slope_with_log_volume_eV": -1.2, "least_direct_gap_slope_with_log_volume_eV": -1.33, "hydrostatic_bulk_modulus_GPa": 44.0}, "ground_state": {"method": "r²SCAN+rVV10", "program": "dft", "energy_above_hull_meV_per_atom": 0, "band_gap_eV": 1.48, "magnetic_order": "none"}, "notes_on_the_results": {"notes": ["With 2% less and more volume (steps of 0.02 in ln V), and the shape and atoms relaxed, the pressure changes by +0.91 and −0.85 GPa, which is a bulk modulus of 44.0 GPa. Each 1% of volume changes a by 0.43%, b by 0.40% and c by 0.15%, and the angles too.", "The r²SCAN+rVV10 gap changes by +26 meV when squeezed and by −23 meV when stretched, so dE/d ln V is −1.20 eV and dE/dP is 27.4 meV per GPa.", "The least direct gap changes by +26 meV when squeezed and by −27 meV when stretched, so its dE/d ln V is −1.33 eV and its dE/dP is 30.2 meV per GPa.", "The remaining notes are on the crystal's structure and ground state.", "Learned potentials relaxed some other structures of this formula and put them higher, and DFT didn't calculate them, so one may still be lower."]}, "run_times": {"this_property": ["r²SCAN+rVV10 relaxation in a fixed cell, 7 runs (20 atoms, 90 k-points): from 29 s (3 steps) to 52 s (5 steps) on 16 vCPUs (AMD EPYC), summing to 4.3 min.", "r²SCAN+rVV10 single point with band energies, 3 runs (20 atoms, 3×3×3 k-mesh): from 13 s (bands at 32 k-points) to 18 s (bands at 33 k-points) on 16 vCPUs (AMD EPYC), summing to 48 s.", "Together these used 82 vCPU-minutes."]}}